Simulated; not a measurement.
{"formula": "MgCd3Te4", "space_group": "I-42m", "property": "point defect", "of": {"defect": "interstitial Cd"}, "method": {"name": "r²SCAN+rVV10 supercell at one k-point, searched from several starting structures in PBEsol, corrected for its size, and set against HSE06's band edges", "program": "VASP 6.6.1, with our DFT code for the band edges and the permittivity, and pydefect 0.10.1 for the correction", "known_error": "This sort of defect wasn't checked systematically, but donors' levels deeper than 0.1 eV were 0.4 eV from measured ones on average, and anion vacancies' 0.6 eV; formation energies were 0.5 eV off for Schottky and Frenkel pairs, nearly all in halides, and a like calculation of neutral oxygen vacancies was 0.8 eV off."}, "notes": ["Charges from +2 to 0 were calculated, in a supercell of 48 atoms whose images lie 12.2 Å apart. There, at one mean-value k-point, away from Γ, VASP relaxed 19 defect structures with PBEsol, and then, with r²SCAN+rVV10, the best at each charge that the defect held. A relaxation stops, often at its first step in the second functional, once it is predicted to gain under 4 meV more in the first or 8 meV in the second, and that gain is counted. One that runs out of steps may have up to 50 meV left. The size correction (after Kumagai and Oba) uses a static permittivity of 9.5.", "Each charge's spin was chosen in PBEsol, at a k-point that splits degenerate levels, so a higher one may be the true one. Only its likeliest places were calculated, so a lower one may have been missed. Only the nearest neighbours are listed, so longer bonds may be left out.", "The remaining notes are on the crystal's structure and ground state.", "The gap in r²SCAN+rVV10 is typically 20 to 30% too narrow, by our tests.", "With spin–orbit coupling a gap in r²SCAN+rVV10 is usually too narrow, so it needn't be nearer the real one than the gap without."], "values": {"host_band_gap_eV": 2.01, "stable_charges": [2, 0], "further_charges_may_be_stable": true, "transition_levels": [{"charges": "+2/0", "above_valence_band_eV": 1.51, "below_conduction_band_eV": 0.5}], "formation_energy_with_fermi_level_at_valence_band_top_eV": {"+2": -1.01, "+1": 0.56, "0": 2.02}, "formation_energy_with_fermi_level_in_mid_gap_eV": 1.0, "growth_for_these_energies": {"favours_the_defect": "most", "chemical_potentials_from_elements_at_0_K_eV": {"Cd": 0.0}, "in_equilibrium_with": ["elemental Cd"]}, "opposite_growth": {"chemical_potentials_from_elements_at_0_K_eV": {"Cd": -0.94}, "in_equilibrium_with": ["solid CdTe from the Materials Project", "solid MgTe₂ from the Materials Project"], "adds_to_formation_energy_eV": 0.95}, "capture_of_a_carrier": {"charge_before": 0, "captures": "hole", "zero_phonon_line_eV": 1.46, "relaxation_energy_eV": 0.23, "mean_phonon_energy_meV": 17, "huang_rhys_factor": null, "classical_barrier_to_nonradiative_capture_eV": null, "emission_peak_if_radiative_eV": 1.23, "emission_width_at_300_K_eV": 0.26}}, "structure": {"cell": {"a": 6.497, "c": 12.993}, "sites": [["Mg", "2a", 0, 0, 0], ["Cd", "2b", 0, 0, 0.5], ["Cd", "4d", 0, 0.5, 0.25], ["Te", "8i", 0.2472, 0.2472, 0.1237]], "relaxed_in": "r²SCAN+rVV10", "starting_structure": "a calculated one from the Alexandria database"}, "ground_state": {"method": "r²SCAN+rVV10", "program": "our DFT code", "energy_above_hull_meV_per_atom": 2, "magnetic_order": "none"}, "notes_on_the_results": {"notes": ["Aligned by the mean electrostatic potential, HSE06's valence-band top lies 0.24 eV below r²SCAN+rVV10's, and its conduction-band bottom 0.14 eV above r²SCAN+rVV10's, whose gap is 1.63 eV with the supercell's settings. These values leave out spin–orbit coupling, which narrows the ground state's gap by 0.26 eV. Unless it is said below, a deep level stays put while those edges move, so its depth changes by that edge's shift.", "The level (+2/0) takes more than one electron at once, but there the charge +1 lies 0.06 eV higher, so near that a negative U isn't shown.", "At a charge of +2, it has 4 Te at 2.78 to 2.91 Å and 1 Mg at 3.36 Å, and one Mg atom has moved 3.2 Å away from it. At a charge of 0, it has 1 Mg at 2.85 Å, 3 Cd at 2.89 Å and 6 Te at 3.32 to 3.36 Å.", "These energies put the crystal 2 meV per atom above its competing phases of other formulas, which is within the functional's error, so it is taken as level with them, which narrows the chemical potentials' range or fixes them.", "At a charge of 0 the defect can capture a hole from the valence-band top, which frees 1.46 eV. The atoms then move, and give 0.23 eV to phonons, so the emission peaks at 1.23 eV. Of that relaxation, 0.07 eV is the correction for the cell's size, mostly for the ions' polarisation beyond it. The motion and its forces are only those within the cell. By the forces that set off that motion, the phonons' mean energy is 17 meV. That makes the band 0.15 eV wide at half its height in the cold, and 0.26 eV at 300 K. The classical barrier to capture and the Huang–Rhys factor are too sensitive to the small forces that were left on the initial structure to be given. Any error in HSE06's gap passes into these energies. This capture is at the level (+1/0), 1.46 eV above the valence-band top and 0.56 eV below the conduction-band bottom. That isn't among the levels above, since the state at a charge of +1 misses being stable by 0.06 eV where it comes nearest. In that state, with one unpaired electron and 44% of the atoms' spin on one Cd, it has 1 Mg at 2.98 Å, 3 Cd at 2.98 Å and 6 Te at 3.24 to 3.28 Å. Stiff modes rule the phonons' mean energy, so a Huang–Rhys factor made from it would be a lower bound. In our tests in GaN, this method's emission peaks were 0.15 to 0.9 eV too low.", "No run was made at a negative charge, since the search stops where PBEsol shows no level of the defect's own for more electrons, so such a state isn't ruled out. At charges of +2 and 0, seven of the structures began with this Cd exchanged with a nearby Mg, or in a further void, between cations. Low-lying results were relaxed at neighbouring charges too. The promising ones were relaxed with r²SCAN+rVV10 too, and were to count only where they lay over 0.05 eV below the best other structure. In VASP's runs with r²SCAN+rVV10, those led to a lower structure than the rest of the search did, by 0.23 eV at +2, 0.09 eV at +1 and 0.28 eV at 0. At +2 this Cd has taken the place of one Mg, and lies 0.16 Å from that site. So the defect is there really Cd on Mg's site, with an interstitial Mg 3.36 Å away. At +2 that Mg has 4 Te at 2.80 Å and 5 Cd at 3.36 to 3.41 Å. At +1 and 0 this Cd still lies between the sites, and has taken no other element's. No barrier between the forms was calculated, so a higher one may persist, with other levels. Not every stable charge has that form, and a level between two forms holds only in equilibrium, since the atoms have to change places. At +1 two structures with this Cd as an ordinary interstitial are about equally low, so which of them the defect takes is uncertain. The distortions that might trap a carrier at +2 were sought only on the Cd and the atoms nearest it, which needn't include the displaced Mg. Once this Cd has the site of one Mg, and that atom lies about 5.1 Å away or more, the two are taken as separate defects, and aren't counted here. Those may together cost less.", "With the Fermi level less than 0.51 eV above the valence-band top its energy is below zero, so it would form until it had pushed the Fermi level back."]}, "run_times": {"this_property": ["Our DFT code, r²SCAN single point, 2 runs (8 atoms): 9 s (32 k-points) and 12 s (147 k-points) on 4 vCPUs (AMD EPYC).", "Our DFT code, r²SCAN single point with band energies, 3 runs (8 atoms): from 8 s (32 k-points, bands at 10 k-points) to 14 s (32 k-points, bands at 39 k-points) on 4 vCPUs (AMD EPYC), summing to 33 s.", "Our DFT code, HSE06 single point with band energies (8 atoms, 32 k-points, bands at 1 k-point): 45 s on 16 vCPUs (AMD EPYC).", "Our DFT code, r²SCAN DFPT Γ-point phonons, permittivity and Born charges with their ground state (8 atoms, 75 k-points, 7×7×7 k-mesh for the density and further k-points of its own for the field's response): 57 s on 16 vCPUs (AMD EPYC).", "pydefect, finite-size charge corrections, 17 runs: 2 to 4 s each on 4 vCPUs, summing to 43 s.", "Its runs, timed or not, include those on the perfect crystal, and any on an element, but not those behind its hull of competing phases."]}}